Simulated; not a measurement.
{"formula": "Ba2HoTaO6", "space_group": "I4/m", "property": "electric field gradients and quadrupole couplings", "method": {"name": "r²SCAN", "program": "our DFT code", "known_error": "In our tests on 74 crystals, 83 quadrupole couplings of various elements lay typically 10% from the measured ones, and within 25% four times in five, though small ones can be far off."}, "notes": ["The gradients are for atoms at rest. Vzz is the tensor's principal value of largest size. A coupling is the size of eQVzz/h, for the isotope's tabulated quadrupole moment Q (Stone, IAEA, INDC(NDS)-0833, 2021). A site's number counts its element's sites in the structure's order.", "Spin–orbit coupling is left out, which can move the gradients at and beside Ta. In our tests it moved some heavy elements' by next to nothing, and Bi's in Bi₂Se₃ by over half.", "Any hyperfine field from the 4f moments of Ho is left out.", "The remaining notes are on the crystal's structure and ground state.", "Ho is calculated as trivalent, with its 4f electrons held in the core, so their moment and levels are left out. Its PAW file is pslibrary's, regenerated with an added f projector that was set by agreement with VASP.", "The gap in r²SCAN is usually too narrow, but the 4f levels that are left out, above all Pr's and Tb's, can really lie inside a wide gap, and make the real one narrower still.", "With spin–orbit coupling a gap in r²SCAN is usually too narrow, so it needn't be nearer the real one than the gap without.", "The ground state's values with spin–orbit coupling are our DFT code's without it, plus the changes that VASP finds in r²SCAN, since our DFT code can't add it with our PAW files that hold 4f electrons in the core."], "caution": "The crystal's structure or ground state is in some doubt; see the notes after the results.", "structure": {"cell": {"a": 5.954, "c": 8.454}, "sites": [["Ba", "4d", 0, 0.5, 0.25], ["Ho", "2a", 0, 0, 0], ["Ta", "2b", 0, 0, 0.5], ["O", "4e", 0, 0, 0.2638], ["O", "8h", 0.2423, 0.2856, 0]], "relaxed_in": "r²SCAN", "starting_structure": "a calculated one from the Materials Project"}, "values": {"sites": {"Ba": {"Vzz_1e21_V_per_m2": -2.23, "asymmetry": 0.0, "isotope": "137Ba", "quadrupole_coupling_size_MHz": 12.7, "highest_NQR_line_MHz": 6.37}, "Ho": {"Vzz_1e21_V_per_m2": null}, "Ta": {"Vzz_1e21_V_per_m2": 0.194, "asymmetry": 0.0, "isotope": "181Ta", "quadrupole_coupling_size_MHz": 14.8, "highest_NQR_line_MHz": 3.18}, "O1": {"Vzz_1e21_V_per_m2": -0.76, "asymmetry": 0.0, "Vzz_axis": "along c (along its bonds to Ho and Ta)", "isotope": "17O", "quadrupole_coupling_size_MHz": 0.468, "highest_NQR_line_MHz": 0.14}, "O2": {"Vzz_1e21_V_per_m2": -0.67, "asymmetry": 0.18, "Vzz_axis": "at right angles to c (towards a neighbouring Ho)", "isotope": "17O", "quadrupole_coupling_size_MHz": 0.418, "highest_NQR_line_MHz": 0.125}}}, "ground_state": {"method": "r²SCAN", "program": "our DFT code", "energy_above_hull_meV_per_atom": 0, "magnetic_order_without_4f_moments": "none"}, "notes_on_the_results": {"notes": ["In 10²¹ V/m², Vzz comes out as +0.06 (asymmetry 0.00) at Ho. That isn't given as a value, since the 4f electrons are frozen as a round shell, which leaves out their own gradient.", "By Löwdin's projections, O1's p orbital along the axis of Vzz holds 1.66 electrons, and the two across it 1.67 each on average; O2's p orbital along the axis of Vzz holds 1.66 electrons, and the two across it 1.67 each on average. These counts move charge from anions to cations, so they compare only between sites with like neighbours, and to about 0.03 electron. In our tests an imbalance of under 0.2 electron followed the gradient poorly.", "The remaining notes are on the crystal's structure and ground state.", "The ground state's band edges weren't searched for again with spin–orbit coupling, so its gap with that may be too wide."]}, "run_times": {"this_property": ["Our DFT code, r²SCAN single point with electric field gradients (10 atoms, 245 k-points): 8 s on 4 vCPUs (AMD EPYC).", "Our DFT code, r²SCAN single point (10 atoms, 245 k-points): 9 s on 4 vCPUs (AMD EPYC).", "Together these used 68 vCPU-seconds."]}}